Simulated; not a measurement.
{"formula": "PbMn7O12", "space_group": "Im-3", "property": "Bader charges", "method": {"name": "r²SCAN+U (U = 1.7 eV on Mn), with Bader's analysis of the density", "program": "our DFT code", "known_error": "In our tests on over 100 crystals, our DFT code's and VASP's mean charges of an element differed by 0.01 e in the median, and by about 0.3 e at most, in perchlorates, where our DFT code's match a calculation with all the electrons."}, "notes": ["Sites are numbered by element in the order of the structure's list, and are given only where an element's atoms differ by 0.05 e or more.", "A Bader charge is not an oxidation state: in a salt it's usually smaller, and in an alloy it also counts how the atoms share the space.", "Our own script averages the atoms' charges, and gives any maximum of the density on a bond between two like atoms of a non-metal or metalloid to those atoms.", "Electrons between the atoms, as in an electride, count as an atom's unless the density has a maximum there.", "The values leave out spin–orbit coupling.", "The remaining notes are on the crystal's structure and ground state.", "r²SCAN+U can choose the wrong magnetic order, or give one to a crystal that really has none."], "caution": "The crystal's structure or ground state is in some doubt; see the notes after the results.", "structure": {"cell": {"a": 7.448}, "sites": [["Pb", "2a", 0, 0, 0], ["Mn", "6b", 0, 0.5, 0.5], ["Mn", "8c", 0.25, 0.25, 0.25], ["O", "24g", 0, 0.1813, 0.3141]], "relaxed_in": "r²SCAN+U (U = 1.7 eV on Mn)", "starting_structure": "a calculated one from the Materials Project"}, "values": {"mean_charges_e": {"Pb": 1.44, "Mn": 1.84, "O": -1.2}, "charges_of_unlike_sites_e": {"Mn1": 1.81, "Mn2": 1.87}, "mean_basin_volumes_Å3": {"Pb": 16.8, "Mn": 8.0, "O": 11.2}}, "ground_state": {"method": "r²SCAN+U", "program": "our DFT code", "energy_above_hull_meV_per_atom": 17, "magnetic_order": "ferromagnetic", "kind_of_order_is_decided_in_this_method": false}, "notes_on_the_results": {"notes": ["The remaining notes are on the crystal's structure and ground state.", "The Mn ions lie on a symmetry axis and, by a rough count from the net moment, may have their d level partly filled, and no run started from a Jahn–Teller distortion that alternates from ion to ion. So r²SCAN+U could have missed a gap that needs such a distortion, or an order of the orbitals or charges.", "The crystal comes out as a metal with its U, which suits insulators: a U favours moments, and an order of charges or orbitals that would open a gap can be missed."]}, "run_times": {"this_property": ["Our DFT code, r²SCAN+U single point with Bader charges (20 atoms, 8×8×8 k-mesh, spin-polarised): 35 s on 16 vCPUs (AMD EPYC)."]}}